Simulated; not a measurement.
{"formula": "La2Rh3Sn5", "space_group": "Ibam", "property": "dilute substitutional solute", "of": {"solute": "Cu"}, "method": {"name": "r²SCAN supercell, relaxed in a fixed cell and corrected for its strain", "program": "dft", "known_error": "In pure non-magnetic metals, plain r²SCAN missed 22 measured heats of solution by 0.13 eV on average and up to 0.5, 32 changes of volume by 0.6 Å³ and up to 3.8, with transition metals' the worst, and 18 bindings with a vacancy by 0.07 eV and up to 0.2, and all three heats at saturation were 0.3 to 0.7 eV too high; no compound was checked; no magnet was checked in this functional."}, "notes": ["One atom of Cu took the place of one of Rh or Sn or La in an antiferromagnetic supercell of 80 atoms that repeats every 9.1 Å, and the atoms were relaxed in the fixed cell. Each of nine unlike sites was calculated.", "An element's sites are numbered in the order in which the structure lists them.", "The values leave out spin–orbit coupling."], "caution": "The crystal's structure or ground state is in some doubt; see the notes after the results.", "structure": {"cell": {"a": 10.927, "b": 12.909, "c": 6.456}, "sites": [["La", "8j", 0.2295, 0.3579, 0], ["Rh", "4a", 0, 0, 0.25], ["Rh", "8j", 0.1075, 0.6399, 0], ["Sn", "4b", 0.5, 0, 0.25], ["Sn", "8g", 0, 0.225, 0.25], ["Sn", "8j", 0.1642, 0.0891, 0]], "relaxed_in": "r²SCAN", "starting_structure": "a measured one from the Crystallography Open Database"}, "values": {"replaces": "Rh", "site": ["Rh", "4a", 0, 0, 0.25], "heat_of_solution_from_its_element_eV": -0.05, "chemical_potential_of_the_replaced_atom_for_that_heat_from_its_element_eV": -0.9, "heat_of_solution_at_saturation_eV": -0.05, "change_of_volume_Å3_per_solute_atom": 1.0}, "ground_state": {"method": "r²SCAN", "program": "dft", "energy_above_hull_meV_per_atom": 0, "magnetic_order": "antiferromagnetic", "kind_of_order_is_decided_in_this_method": false}, "notes_on_the_results": {"notes": ["Its heat of solution on Rh1 is −0.05 eV, counted from fcc Cu (space group Fm-3m), so dissolving it gives off heat. That is for the growth of the host that favours the solute most, with a chemical potential, counted from the element at 0 K, of −0.90 eV for Rh, in equilibrium with solid LaRhSn₂ from the Materials Project and solid LaRh₂Sn₄ from the Materials Project. The heat would be 0.21 eV on Rh2, 0.22 eV on Rh2, 0.64 eV on Sn2, 1.18 eV on Sn3, 1.23 eV on Sn3, 1.24 eV on Sn1, 1.96 eV on La and 1.96 eV on La, in the growth that favours each. So those differences needn't be site preferences. The Cu prefers the site of Rh1 to that of Sn2 by 0.90 eV where the host is grown poorest in Rh, the site of Rh1 to that of Sn2 by 0.49 eV where it is poorest in Sn, and the site of Rh1 to that of Sn2 by 0.83 eV where it is poorest in La. None of the compounds of Cu that were calculated would form first in that growth, so the heat at saturation is the same. With little or no cost even then, it may dissolve far beyond the dilute limit, or form a compound that isn't listed.", "With the Cu on Rh1, relaxing moves the nearest atoms: 6 Sn by between 0.02 Å inwards and 0.11 Å outwards. The Cu stays on the site, and as nearest neighbours has 6 Sn at 2.66 to 3.01 Å. By the cell's stress and the host's bulk modulus, each atom of Cu would swell the crystal by 1.0 Å³, or 4% of a mean atom's volume. The Cu itself has next to no moment. The cell has a net moment of 1.15 μB.", "On Rh2 the Cu would change the volume by −0.5 Å³, and has 5 Sn at 2.53 to 2.70 Å. On Rh2 it would change the volume by −0.5 Å³, and has 5 Sn at 2.53 to 2.70 Å. On Sn2 it would change the volume by −9.0 Å³, and has 3 Rh at 2.65 to 2.92 Å and 4 Sn at 2.72 to 3.08 Å. On Sn3 it would change the volume by −9.3 Å³, and has 3 Rh at 2.57 to 2.69 Å, 2 Sn at 2.70 Å and 1 La at 3.07 Å. On La it would change the volume by −4.9 Å³, ends 1.57 Å off the site, and has 2 Rh at 2.68 to 2.74 Å, 4 Sn at 2.77 to 2.85 Å and 1 La at 2.85 Å.", "No site between the atoms was calculated. Each cell was relaxed again after the Cu had been pushed 0.3 Å off its place, so that no symmetry could hold it. That gained no more than 0.02 eV. A lower form may still have been missed. Zero-point motion and the entropy of vibrations are left out.", "The remaining notes are on the crystal's structure and ground state.", "Learned potentials relaxed some other structures of this formula and put them higher, and DFT didn't calculate them, so one may still be lower.", "The magnetic order is undecided, since the lowest states are too close to rank with confidence. DFT often gives a metal weak moments that the real one lacks, so this one's may not be real."]}, "run_times": {"this_property": ["Choice of a supercell: 2 s on 16 vCPUs (AMD EPYC).", "r²SCAN single point, 21 runs (spin-polarised): from 3.1 min (80 atoms, 12 k-points) to 10 min (40 atoms, 200 k-points) on 16 vCPUs, summing to 2.1 h.", "r²SCAN single point, 9 runs (80 atoms, 100 k-points, spin-polarised): 14 to 32 min each on 32 vCPUs (Intel Xeon), summing to 3.0 h.", "r²SCAN relaxation in a fixed cell, 27 runs (80 atoms, 12 k-points, spin-polarised): from 3.4 min (5 steps) to 23 min (13 steps) on 16 vCPUs, summing to 4.2 h.", "Together these used 197 vCPU-hours.", "Its runs, timed or not, include those on the perfect crystal, but not any shared ones behind its elements' energies and its competing phases."]}}